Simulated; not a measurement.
{"formula": "Sr3P14", "space_group": "P2_1/c", "property": "refractive index and optical absorption", "method": {"name": "r²SCAN by independent particles, moved to HSE06's gap, without excitons, local fields, phonons or spin–orbit coupling", "program": "dft", "known_error": "In our tests on 54 crystals with direct gaps over 1.2 eV, it missed the refractive index measured below the gap by 3% on average, while Abbe numbers were about a quarter too high, and absorption near the edge was often only half the measured."}, "notes": ["Local fields, which are strong in a molecule or a molecular ion, would lower the index most along its bonds, and can halve the birefringence.", "The onsets share the error of HSE06's gap. In our tests on 150 semiconductors to which it gave 1 to 4 eV, HSE06 missed the measured gap by 0.3 eV on average, and was up to about 1 eV too narrow in ionic ones.", "Coordinates of k are in the reciprocal axes of the conventional cell.", "The remaining notes are on the crystal's structure and ground state.", "The gap in r²SCAN is typically 20 to 30% too narrow, by our tests."], "values": {"refractive_index_at_long_wavelengths": 2.82, "electronic_permittivity": 7.93, "refractive_index_at_589_nm": 3.14, "refractive_index_at_589_nm_by_polarisation": {"along b": 3.08, "at 6° from c": 3.08, "nearly perpendicular to the bc plane": 3.24}, "birefringence_at_long_wavelengths": 0.098, "birefringence_at_589_nm": 0.154, "abbe_number": null, "onset_of_direct_absorption_at_1_per_μm_eV": 2.61, "onset_above_band_gap_eV": 0.07, "onset_of_direct_absorption_at_10_per_μm_eV": 2.82, "direct_absorption_at_589_nm_per_μm": 0, "efficiency_of_an_ideal_solar_cell_0.5_μm_thick_by_direct_absorption_percent": 10.1}, "structure": {"cell": {"a": 6.386, "b": 12.804, "c": 11.782, "beta": 122.72}, "sites": [["Sr", "2a", 0, 0, 0], ["Sr", "4e", 0.1954, 0.1578, 0.3872], ["P", "4e", 0.0273, 0.1472, 0.6461], ["P", "4e", 0.2454, 0.2273, 0.1376], ["P", "4e", 0.2526, 0.0021, 0.684], ["P", "4e", 0.2792, 0.0822, 0.859], ["P", "4e", 0.3796, 0.7079, 0.7287], ["P", "4e", 0.3888, 0.6758, 0.5485], ["P", "4e", 0.4266, 0.5516, 0.8186]], "relaxed_in": "r²SCAN", "starting_structure": "a calculated one from the Materials Project"}, "ground_state": {"method": "r²SCAN", "program": "dft", "energy_above_hull_meV_per_atom": 3, "magnetic_order": "none"}, "notes_on_the_results": {"notes": ["Every transition is moved up by 0.46 eV, which makes the least direct gap 2.58 eV, as in HSE06. The band gap in HSE06 is 2.54 eV, and without phonons nothing is absorbed between the two.", "The transition across r²SCAN's least direct gap, at a point near k = (0.44, 0.08, −0.54), is weak: its Kane energy 2|p|²/m is 0.32 eV, as a mean over polarisations. The first transition at that point whose mean Kane energy is 1 eV or more lies 0.99 eV higher.", "Some polarisation reaches 1 per μm at 2.58 eV, and at 2.70 eV all of them do, a spread of 0.12 eV. The first polarisation lies at 47° from a and the last along b, 90° apart.", "Up to 10 eV, the mean ε₂, smoothed, has peaks of 12 at 5.2 eV and 12 at 6.0 eV.", "The mean index rises by 0.4051 from 656 to 486 nm, for an Abbe number of 5.3, which doesn't count, since the crystal absorbs at or near those wavelengths.", "Sunlight (AM1.5G) offers 5.7 mA/cm² above the band gap of 2.54 eV, of which a film 500 nm thick on a mirror, with no reflection at its front, absorbs 4.9. With only the radiative loss of a perfect absorber with that gap, a film's efficiency would be 10.1%."]}, "run_times": {"this_property": ["HSE06 single point with band energies (34 atoms, 12 k-points, bands at 6 k-points): 30 s on 32 vCPUs (AMD EPYC).", "r²SCAN single point with independent-particle optics, 2 runs (34 atoms, 24 k-points): 37 s (1 k-point for the optics, 88 empty bands) and 32 min (179 empty bands) on 16 vCPUs.", "Together these used 9.0 vCPU-hours."]}}